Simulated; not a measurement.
{"formula": "CsLiZnS2", "space_group": "I-4m2", "property": "band gap", "method": {"name": "HSE06, without phonons or spin–orbit coupling, but for the values that name the coupling", "program": "dft", "known_error": "In our tests on 150 semiconductors to which it gave 1 to 4 eV, HSE06 missed the measured gap by 0.3 eV on average, and was up to about 1 eV too narrow in ionic ones."}, "structure": {"cell": {"a": 4.045, "c": 14.157}, "sites": [["Cs", "2a", 0, 0, 0], ["Li", "2c", 0, 0.5, 0.25], ["Zn", "2d", 0, 0.5, 0.75], ["S", "4e", 0, 0, 0.3414]], "relaxed_in": "r²SCAN", "starting_structure": "a calculated one from the Materials Project"}, "values": {"band_gap_eV": 3.75, "gap_type": "direct", "valence_top_at": "Γ", "conduction_bottom_at": "Γ", "least_direct_gap_eV": 3.75, "band_gap_with_spin_orbit_eV": 3.72}, "ground_state": {"method": "r²SCAN", "program": "dft", "energy_above_hull_meV_per_atom": 0, "band_gap_eV": 3.18, "magnetic_order": "none"}, "notes_on_the_results": {"notes": ["The gap with spin–orbit coupling is HSE06's, less the 0.03 eV that the coupling takes from the gap in r²SCAN on this structure."]}, "run_times": {"this_property": ["HSE06 single point with band energies (5 atoms, 75 k-points, bands at 2 k-points): 9 s on 16 vCPUs (Intel Xeon).", "r²SCAN+SOC single point with band energies (5 atoms, 72 k-points, with a search for the band edges over many further k-points): 11 s on 16 vCPUs (Intel Xeon).", "Together these used 5.3 vCPU-minutes.", "Of these, the runs added for a study of the band edges with spin–orbit coupling (methods run: r²SCAN+SOC) used 2.9 vCPU-minutes.", "A calculation may also rest on runs that weren't added for it."]}}